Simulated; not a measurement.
{"formula": "Ti6Pt5Ga", "space_group": "C2/m", "property": "electric field gradients and quadrupole couplings", "method": {"name": "r²SCAN", "program": "dft", "known_error": "These runs use the DFT code's usual PAW data, as the ground state did."}, "notes": ["The gradients are for atoms at rest. Vzz is the tensor's principal value of largest size. A coupling is the size of eQVzz/h, for the isotope's tabulated quadrupole moment Q (Stone, IAEA, INDC(NDS)-0833, 2021). A site's number counts its element's sites in the structure's order.", "Spin–orbit coupling is left out, which can move the gradients at and beside Pt. In our tests it moved some heavy elements' by next to nothing, and Bi's in Bi₂Se₃ by over half.", "The gradients are those of the magnetic state, whose order, uneven filling of the orbitals or slight distortion can give a site a gradient or an asymmetry that the structure's symmetry forbids. Where it makes a site's atoms differ, the largest is given. An NQR line leaves out the hyperfine field of that order, which would split it.", "The remaining notes are on the crystal's structure and ground state.", "r²SCAN can give a metal moments that are too large, or that the real one lacks, and can choose the wrong order."], "caution": "Some of these results are doubtful; see the notes after them.", "structure": {"cell": {"a": 13.69, "b": 5.615, "c": 4.813, "beta": 90.96}, "sites": [["Ti", "4g", 0, 0.2484, 0], ["Ti", "8j", 0.1684, 0.2495, 0.6689], ["Pt", "2c", 0, 0, 0.5], ["Pt", "4i", 0.165, 0, 0.1692], ["Pt", "4i", 0.335, 0, 0.8338], ["Ga", "2d", 0, 0.5, 0.5]], "relaxed_in": "r²SCAN", "starting_structure": "a calculated one from the Alexandria database"}, "values": {"sites": {"Ti1": {"Vzz_1e21_V_per_m2": 1.45, "asymmetry": 0.25, "isotope": "49Ti", "quadrupole_coupling_size_MHz": 8.64, "highest_NQR_line_MHz": 1.84}, "Ti2": {"Vzz_1e21_V_per_m2": 1.25, "asymmetry": 0.42, "isotope": "49Ti", "quadrupole_coupling_size_MHz": 7.49, "highest_NQR_line_MHz": 1.58}, "Pt1": {"Vzz_1e21_V_per_m2": -16.1, "asymmetry": 0.13, "Vzz_axis": "at 45° to its shortest bond (to Ti)"}, "Pt2": {"Vzz_1e21_V_per_m2": -8.22, "asymmetry": 0.31, "Vzz_axis": "at 47° to its shortest bond (to Ti)"}, "Pt3": {"Vzz_1e21_V_per_m2": -13.1, "asymmetry": 0.17, "Vzz_axis": "at 46° to its shortest bond (to Ti)"}, "Ga": {"Vzz_1e21_V_per_m2": -7.33, "asymmetry": 0.07, "isotope": "69Ga", "quadrupole_coupling_size_MHz": 30.3, "highest_NQR_line_MHz": 15.2}}}, "ground_state": {"method": "r²SCAN", "program": "dft", "energy_above_hull_meV_per_atom": 22, "magnetic_order": "antiferromagnetic"}, "notes_on_the_results": {"notes": ["By Löwdin's projections in the DFT code, Pt1's d orbitals hold 8.90 electrons, and dxy + dx²−y² − (dxz + dyz)/2 − dz² is −0.03, with z along the axis of Vzz; Pt2's d orbitals hold 8.90 electrons, and dxy + dx²−y² − (dxz + dyz)/2 − dz² is −0.01, with z along the axis of Vzz; Pt3's d orbitals hold 8.90 electrons, and dxy + dx²−y² − (dxz + dyz)/2 − dz² is −0.02, with z along the axis of Vzz. These counts move charge from anions to cations, so they compare only between sites with like neighbours, and to about 0.03 electron. A positive imbalance makes Vzz more positive, but uneven p orbitals, which aren't counted, often outweigh it.", "The gradient at Pt1, Pt2 and Pt3 is what is left of large parts that cancel.", "At Ti1, Ti2 and Ga, a coarser mesh of k-points may change the gradient by up to a quarter, or by 0.04 × 10²¹ V/m² where it is small.", "We haven't compared a gradient at Pt1, Pt2 and Pt3 with measurement, so the known error doesn't cover it."]}, "run_times": {"this_property": ["r²SCAN single point with electric field gradients (24 atoms, 540 k-points, spin-polarised): 4.5 min on 16 vCPUs (Intel Xeon).", "r²SCAN single point with electric field gradients on a coarser k-mesh as a check (24 atoms, 270 k-points, spin-polarised): 5.2 min on 16 vCPUs (Intel Xeon).", "r²SCAN single point (24 atoms, 288 k-points, spin-polarised): 2.0 min on 16 vCPUs (AMD EPYC).", "Together these used 3.1 vCPU-hours."]}}